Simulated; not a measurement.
{"material": "anatase TiO₂ with 1 Hf for Ti in 8 formula units, as a (001) film at +2% biaxial strain", "wanted": "its permittivity, soft modes and gap, as a capacitor's dielectric", "series": ["anatase TiO₂ with 1 M for Ti in 8 formula units, as a (001) film at +2% biaxial strain: M changes", "anatase TiO₂ with 1 Hf for Ti in 8 formula units, as a (001) film under biaxial strain: the strain changes", "anatase TiO₂ with 1 Hf for Ti in 8 formula units, as a (hkl) film at +2% biaxial strain: the film's plane changes"], "method": "Plane-wave PAW DFT in VASP 6.6.1 (a patched build, r10), at 0 K and without spin, in a neutral periodic cell, Ti₇HfO₁₆. It has a cutoff of 600 eV, mostly the GW potentials, a correction for Pulay stress, and 8 k-points, moved a quarter of a step off Γ. The learned potential PET-MAD searched for distortions from 33 shaken starts, and PBEsol relaxed its lowest minimum. Each functional relaxed the atoms and the lattice itself, and went on downhill wherever a vibration at Γ was unstable, alone or with a strain, whose stiffness was taken from the learned potential. So only distortions with this cell's period were tried. The film is a bulk cell with no surfaces, which can stretch and shear out of its plane. Its strain is counted from the stress-free cell's lattice in the same functional, with the shear that its dopants' order gives it, and is positive in tension. Force constants are by central differences: along all 69 directions in PBEsol, and along the soft and polar ones (17 in r²SCAN+rVV10 and 17 in the LDA) in the others, with PBEsol's between the rest. Optical permittivities and Born charges are by perturbation theory, which VASP doesn't have for meta-GGAs. So each permittivity that is labelled r²SCAN+rVV10 has that functional's structure and forces, but PBEsol's optical part and Born charges on that structure. For fields of 1 MV/cm, the atoms are relaxed at fixed strain under the field's forces on their zero-field Born charges, with the symmetry that the field leaves. Gaps are on a finer mesh through Γ. A hybrid's is for the r²SCAN+rVV10 structure, as PBEsol's gap there plus the hybrid's change from it on a coarse mesh. The dielectric-dependent hybrid is PBE0 with its share of exact exchange set to 1 over PBEsol's mean optical permittivity there.", "definitions": "Permittivities are relative and at fixed strain, for one domain with classical ions at 0 K, and have no part from moving walls, hopping defects or carriers. a, b and c are the conventional axes of the ideal anatase structure, as this cell deforms them. Where it shears them, values along a, b and c are along the three perpendicular directions that lie nearest to them. A mean is a third of the trace. A numerical range is for every force constant being 0.1 eV/Å² stiffer or softer, and a permittivity is given as over a value where a direction that carries a dipole is too flat to resolve. The permittivity between two fields is the change in electric displacement over the change in field, each applied to the relaxed cell. An axis's soft mode is the lowest transverse vibration that gives at least a tenth of the ions' permittivity along it, or else the one that gives most. Where several give about a tenth, a slight change in the forces can change which that is. Even with no strain, a film's plane can split equal vibrations, and so their share. A negative frequency is an imaginary one. A polar distortion is one that allows a polarisation which the ions on their ideal sites wouldn't, and may be only a dopant's off-centring. Shifts are from the nearest ideal sites, less the anions' mean shift. Their polarisation has no part from the electrons, and includes that of the atoms that move around a dopant or vacancy, which isn't ferroelectricity. Space groups hold within 0.012 Å, and coordinations are Hoppe's effective ones. A cell's framework is the bonds of the cations on Ti's sites, up to 1.3 times each one's mean length. The cell counts as its phase while it keeps most of the ideal framework's bonds, gains few others, and keeps roughly its shape, so it may be tilted, distorted, or rebuilt around a dopant.", "known_errors": ["Against measurements, where the first method is judged by marks that were set beforehand. In these checks alone, a cell with any polar distortion counts as having a 1/ε of 0, since none of the measured crystals is ferroelectric.", "1/ε of rutile, anatase, SnO₂ and GeO₂ at room temperature, in r²SCAN+rVV10, PBEsol and the LDA: 7 values are off by a mean 27%, 31% and 21%, or with signs −23%, −31% and −19% (mark 20%). That misses.", "1/ε of rutile, titanates and BaZrO₃ under 50 K, in r²SCAN+rVV10, PBEsol and the LDA: 6 values are off by a mean 32%, 49% and 31%, or with signs −27%, −49% and −2.7% (mark 20%). That misses.", "1/ε between undoped oxides or their axes, in r²SCAN+rVV10, PBEsol and the LDA: 20 changes are off by 23%, 24% and 26% of their mean size (mark 50%); the sign is right in 20, 20 and 20 of 20 (mark 80%). That passes. Scored again afterwards, with each polar cell's own permittivity: 20 changes are off by 24%, 26% and 26% of their mean size; the sign is right in 20, 19 and 20 of 20.", "1/ε with doping or alloying, in rutile, perovskites and MgO, where Al in rutile has only a sign, in r²SCAN+rVV10, PBEsol and the LDA: 7 changes are off by 132%, 122% and 136% of their mean size (mark 50%); the sign is right in 8, 5 and 7 of 10 (mark 80%). That misses. Scored again afterwards, with each polar cell's own permittivity: 7 changes are off by 62%, 72% and 63% of their mean size; the sign is right in 8, 6 and 7 of 10.", "Anatase's soft mode under strain, with no measurement on strained rutile, in r²SCAN+rVV10, PBEsol and the LDA: 3 changes are off by 113%, 121% and 62% of their mean size (mark 50%); the sign is right in 3, 3 and 3 of 3 (mark 100%). That misses.", "SrTiO₃'s permittivity between ±1 MV/cm at room temperature, from a fit that is probably extrapolated, and which of two directions in rutile a field lowers more, in r²SCAN+rVV10, PBEsol and the LDA: 1 value is off by 39%, 54% and 17%, or with signs 39%, 54% and 17% (mark 30%); the sign is right in 1, 1 and 1 of 1 (mark 100%). That misses.", "Undoped oxides' soft modes at room temperature, in r²SCAN+rVV10, PBEsol and the LDA: 11 values are off by a mean 17%, 27% and 15%, or with signs −14%, −27% and −9% (mark 15%). That misses.", "Lattice constants from rutile to RuO₂, IrO₂ and SnO₂, in r²SCAN+rVV10, PBEsol and the LDA: 6 changes are off by 10%, 17% and 16% of their mean size (mark 20%); the sign is right in 6, 6 and 6 of 6 (mark 100%). That passes.", "Undoped oxides' lattice constants at room temperature, in r²SCAN+rVV10, PBEsol and the LDA: 12 values are off by a mean 0.2%, 0.3% and 1.2%, or with signs −0.2%, −0.3% and −1.2% (mark 0.5%). That passes.", "Undoped oxides' optical permittivity, which for the first method is PBEsol's on its structure, in r²SCAN+rVV10, PBEsol and the LDA: 7 values are off by a mean 15%, 16% and 15%, or with signs 15%, 16% and 15% (mark 10%). That misses.", "Undoped oxides' gaps, mostly optical ones, in HSE06, the dielectric-dependent hybrid, r²SCAN+rVV10, PBEsol and the LDA: 18 values are off by a mean 8%, 6%, 29%, 42% and 40%, or with signs −2.6%, 3.0%, −29%, −42% and −40% (mark 10%); 11 changes are off by 38%, 20%, 38%, 48% and 43% of their mean size (mark 50%); the sign is right in 10, 11, 10, 9 and 10 of 11 (mark 80%). That passes.", "A ferroelectric cell's permittivity is that of one frozen domain. So a dopant or strain that makes it more polar can lower it here, and yet raise it at room temperature, by bringing the Curie point nearer. No such permittivity has a check against measurements.", "A finer k-mesh moved a soft mode's force constant by up to 0.1 eV/Å² in rutile, anatase and SrTiO₃, which is about 3% of a permittivity of 100, and 30% of one of 1,000. Equivalent axes can differ by as much. Four cases were repeated whole on finer meshes, which moved their gaps by under 1%.", "In the first 63 repeats in Quantum ESPRESSO, with other potentials, PBEsol's 1/ε differed by a median 3%. Soft crystals differed more: KTaO₃'s permittivity was about 330 here and 2,500 there, and BaO's 109 and 75.", "A doped cell is one arrangement, and not an average over them. So the arrangement, and the cell's shape, can decide the sign of a change, and of a trend with the share.", "The learned potential slightly favours polar forms. Of the first 135 cells that were searched again from another seed, two ended lower, by 1 and 4 meV per formula unit. "], "doubts": ["Some of these results are doubtful; see the notes after them."], "static_permittivity_normal_to_the_film": {"r²SCAN+rVV10": 31.4, "PBEsol": 34.5, "LDA": 29.3}, "static_permittivity_along_a_b_c": {"r²SCAN+rVV10": [85.4, 85.4, 31.5], "PBEsol": [96.1, 96.1, 34.6], "LDA": [92.2, 92.2, 29.3]}, "mean_static_permittivity": {"r²SCAN+rVV10": 67.5, "PBEsol": 75.6, "LDA": 71.2}, "principal_static_permittivities": {"r²SCAN+rVV10": [27.7, 80.3, 94.4], "PBEsol": [29.7, 88.6, 108], "LDA": [26.3, 88.5, 98.9]}, "optical_permittivity_along_a_b_c": {"PBEsol on the r²SCAN+rVV10 structure": [6.37, 6.37, 5.98], "PBEsol": [6.35, 6.35, 5.97], "LDA": [6.49, 6.49, 6.02]}, "normal to the film": {"static_permittivity's_numerical_range": {"r²SCAN+rVV10": [30.9, 32.1], "PBEsol": [33.8, 35.3], "LDA": [28.6, 30.3]}, "permittivity_between_fields_of_±1_MV_per_cm": {"r²SCAN+rVV10": 31.5, "PBEsol": 34.7, "LDA": 29.2}, "polarisation_gained_in_each_field_uC_per_cm2": {"r²SCAN+rVV10": [2.7, 2.7], "PBEsol": [2.98, 2.98], "LDA": [2.5, 2.5]}, "energy_stored_in_each_field_J_per_cm3": {"r²SCAN+rVV10": [1.35, 1.35], "PBEsol": [1.5, 1.5], "LDA": [1.25, 1.25]}}, "soft_mode_along_a_b_c_per_cm": {"r²SCAN+rVV10": [217, 217, 326], "PBEsol": [51, 51, 113], "LDA": [100, 100, 100]}, "its_share_of_the_ions'_permittivity": {"r²SCAN+rVV10": [0.2, 0.2, 0.12], "PBEsol": [0.1, 0.1, 0.18], "LDA": [0.15, 0.15, 0.11]}, "the_cell's_lowest_and_highest_optical_vibration_per_cm": {"PBEsol": [51, 810]}, "gap_eV": {"r²SCAN+rVV10": 2.48, "PBEsol": 2.11, "LDA": 1.99, "HSE06": 3.63, "dielectric-dependent hybrid": 3.54}, "dielectric-dependent_hybrid's_share_of_exact_exchange": 0.16, "space_group": {"r²SCAN+rVV10": "P2, with a polar distortion", "PBEsol": "P2, with a polar distortion", "LDA": "P2, with a polar distortion"}, "a_b_c_A": {"r²SCAN+rVV10": [3.876, 3.876, 9.421], "PBEsol": [3.871, 3.871, 9.441], "LDA": [3.842, 3.842, 9.35]}, "angles_deg": {"r²SCAN+rVV10": [89.8, 89.8, 90.0], "PBEsol": [89.8, 89.8, 90.0], "LDA": [89.9, 89.9, 90.0]}, "volume_per_formula_unit_A3": {"r²SCAN+rVV10": 35.38, "PBEsol": 35.36, "LDA": 34.51}, "mean_polar_shift_of_Ti_along_a_b_c_A": {"r²SCAN+rVV10": [0.007, -0.007, 0.0], "PBEsol": [0.009, -0.009, 0.0], "LDA": [0.007, -0.007, 0.0]}, "polarisation_of_the_ions'_shifts_by_formal_charges_uC_per_cm2": {"r²SCAN+rVV10": 1.9, "PBEsol": 2.3, "LDA": 1.9}, "as_a_film": {"normal_along_a_b_c": [0.0, 0.0, 1.0], "mean_stress_in_the_plane_GPa": {"r²SCAN+rVV10": 5.6, "PBEsol": 5.1, "LDA": 5.9}, "energy_over_the_stress-free_cell_meV_per_formula_unit": {"r²SCAN+rVV10": 25.6, "PBEsol": 23.0, "LDA": 25.8}}, "what_explains_them_in_r²SCAN+rVV10": {"by_element": {"Ti": {"mean_bond_A": 1.959, "shortest_bond_A": 1.878, "coordination": 5.9, "largest_shift_A": 0.13, "mean_PBEsol_born_charge_along_a_b_c_e": [6.23, 6.23, 5.66]}, "Hf": {"mean_bond_A": 2.061, "shortest_bond_A": 2.046, "coordination": 6.0, "largest_shift_A": 0.02, "mean_PBEsol_born_charge_along_a_b_c_e": [5.83, 5.83, 5.82]}, "O": {"largest_shift_A": 0.13, "mean_PBEsol_born_charge_along_a_b_c_e": [-3.09, -3.09, -2.84]}}, "framework's_bonds": {"ideal": 48, "lost": 0, "new": 0}, "valence_edge": {"over_the_mean_potential_at_the_oxygen_cores_eV": 122.31, "elements'_shares": {"O": 0.97}}, "conduction_edge": {"over_the_mean_potential_at_the_oxygen_cores_eV": 124.79, "elements'_shares": {"Ti": 0.95}}}, "changes": {"from": "anatase TiO₂ with 1 Hf for Ti in 8 formula units, as a (001) film at 0% biaxial strain", "1000 over the static permittivity normal to the film": {"r²SCAN+rVV10": -8.0, "PBEsol": -8.6, "LDA": -6.4, "methods_agree_on_the_sign": "yes"}, "1000 over the mean static permittivity": {"r²SCAN+rVV10": -3.1, "PBEsol": -2.0, "LDA": -6.6, "methods_agree_on_the_sign": "yes"}, "the permittivity between fields of ±1 MV/cm normal to the film": {"r²SCAN+rVV10": 6.3, "PBEsol": 8.0, "LDA": 4.6, "methods_agree_on_the_sign": "yes"}, "the gap, in eV": {"r²SCAN+rVV10": -0.06, "PBEsol": -0.04, "LDA": -0.13, "HSE06": -0.06, "dielectric-dependent hybrid": -0.04, "methods_agree_on_the_sign": "yes"}}, "r²SCAN+rVV10_structure": {"cell_A": [[3.876, 3.876, 0.0], [3.876, -3.876, 0.0], [-0.032, -0.032, -9.421]], "fractional_positions": {"Ti": "0.0000 0.5033 0.5000; 0.2325 0.2614 0.2434; 0.0000 0.9861 0.0000; 0.2617 0.7555 0.7574; 0.7675 0.2614 0.7566; 0.7383 0.7555 0.2426; 0.5000 0.4845 0.0000", "Hf": "0.5000 0.0026 0.5000", "O": "0.9974 0.5003 0.2842; 0.0026 0.5003 0.7158; 0.0027 0.0004 0.7928; 0.4987 0.9977 0.2786; 0.2482 0.2484 0.0366; 0.2414 0.2596 0.4526; 0.5013 0.9977 0.7214; 0.9973 0.0004 0.2072; 0.2425 0.7435 0.5473; 0.2494 0.7461 0.9634; 0.5028 0.4990 0.7928; 0.7586 0.2596 0.5474; 0.7506 0.7461 0.0366; 0.7575 0.7435 0.4527; 0.7518 0.2484 0.9634; 0.4972 0.4990 0.2072"}}, "notes_on_the_results": {"doubts": ["In r²SCAN+rVV10, PBEsol and the LDA the cell is polar, so its permittivity may be a frozen ferroelectric's, and far from that at room temperature."]}, "run_times": ["a search with the learned potential PET-MAD, 2 runs (24 atoms): 74 to 83 s each on 16 vCPUs (AMD EPYC).", "PBEsol relaxation in VASP, 4 runs (24 atoms): 85 to 149 s each on 16 vCPUs (AMD EPYC, Intel Xeon).", "PBEsol forces on displaced atoms in VASP, 4 runs (24 atoms): 1,305 to 1,641 s each on 16 vCPUs (AMD EPYC).", "r²SCAN+rVV10 relaxation in VASP, 2 runs (24 atoms): 843 to 1,061 s each on 16 vCPUs (AMD EPYC).", "PBEsol permittivity and Born charges by perturbation theory in VASP, 3 runs (24 atoms): 523 to 1,252 s each on 16 vCPUs (AMD EPYC, Intel Xeon).", "r²SCAN+rVV10 forces on displaced atoms in VASP, 7 runs (24 atoms): 523 to 1,092 s each on 16 vCPUs (AMD EPYC, Intel Xeon).", "r²SCAN+rVV10 relaxation under constant forces in VASP (24 atoms): 832 s on 16 vCPUs (AMD EPYC).", "r²SCAN+rVV10 levels on a fine mesh in VASP (24 atoms): 642 s on 16 vCPUs (Intel Xeon).", "PBEsol relaxation under constant forces in VASP (24 atoms): 304 s on 16 vCPUs (AMD EPYC).", "PBEsol levels on a fine mesh in VASP, 3 runs (24 atoms): 250 to 417 s each on 16 vCPUs (AMD EPYC).", "LDA relaxation in VASP, 2 runs (24 atoms): 202 to 332 s each on 16 vCPUs (AMD EPYC, Intel Xeon).", "LDA forces on displaced atoms in VASP, 3 runs (24 atoms): 306 to 1,187 s each on 16 vCPUs (AMD EPYC).", "LDA permittivity and Born charges by perturbation theory in VASP (24 atoms): 1,012 s on 16 vCPUs (Intel Xeon).", "LDA relaxation under constant forces in VASP (24 atoms): 201 s on 16 vCPUs (AMD EPYC).", "LDA levels on a fine mesh in VASP (24 atoms): 362 s on 16 vCPUs (AMD EPYC).", "HSE06 single point in VASP, 2 runs (24 atoms): 934 to 1,072 s each on 32 vCPUs (AMD EPYC).", "dielectric-dependent hybrid single point in VASP (24 atoms): 827 s on 32 vCPUs (AMD EPYC)."]}